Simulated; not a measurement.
{"formula": "K2TeCl5", "space_group": "Cmcm", "property": "optical response and colour of a metal", "method": {"name": "r²SCAN+rVV10", "program": "dft", "known_error": "In our tests on 21 metals, its reflectance near 633 nm missed the measured one by 4 percentage points in the median, but by 19 to 28 in copper, TiN and AuAl₂, and in an earlier test by 38 in VN."}, "notes": ["The spectrum is that of independent particles, without local fields or spin–orbit coupling. The free electrons' damping isn't calculated, but taken as 0.1 eV. The transitions between bands are smeared by 0.1 eV, and their lifetimes, which would smooth peaks and dips, are left out.", "A reflectance is a flat surface's at normal incidence, and the colour is that of its mirror reflection in daylight. They and ε are means over polarisations. The film is free-standing and has that mean ε, and the sunlight is AM1.5G. The sphere is far smaller than the wavelength, and a value for a range is a mean over photon energy. The dip is the lowest clear local minimum from 390 to 750 nm, and its place is only rough.", "The lowest plasmon is taken as the first energy at which ε₁ rises through zero with an ε₂ under 2, or under 5 if that zero is sharp. The strongest peak of energy loss can lie far higher."], "caution": "Some of these results are doubtful; see the notes after them.", "structure": {"cell": {"a": 5.992, "b": 14.268, "c": 13.418}, "sites": [["K", "8f", 0, 0.1628, 0.0808], ["Te", "4c", 0, 0.8229, 0.25], ["Cl", "4c", 0, 0.3116, 0.25], ["Cl", "8f", 0, 0.0525, 0.6194], ["Cl", "8f", 0, 0.3028, 0.6043]], "relaxed_in": "r²SCAN+rVV10", "starting_structure": "a calculated one from the Alexandria database"}, "values": {"unscreened_plasma_energy_of_free_electrons_eV": 2.27, "least_unscreened_plasma_energy_over_polarisations_eV": 0.02, "polarisation_of_plasmon_and_onset": "along a", "lowest_plasmon_eV": 2.52, "interband_onset_eV": 8.21, "width_of_clear_window_above_plasmon_eV": 5.69, "reflectance_percent": {"450 nm": 10, "550 nm": 34, "633 nm": 36, "650 nm": 37}, "permittivity_at_633_nm": {"ε1": 2.0, "ε2": 0.11}, "dip_in_reflectance": {"wavelength_nm": 420, "reflectance_percent": 9}, "interband_ε2": {"0.5 eV": 0.0, "0.75 eV": 0.0, "1 eV": 0.0, "1.25 eV": 0.0, "1.5 eV": 0.01, "2 eV": 0.04, "3 eV": 0.02, "5 eV": 1.5}, "colour_CIELAB": {"L*": 64, "a*": -7, "b*": 40, "C*": 40}, "sunlight_absorbed_by_an_opaque_piece_percent": 68, "daylight_through_a_10_nm_film_percent": 98, "width_of_hyperbolic_range_eV": 2.16, "absorption_of_a_small_sphere_in_water_um2_per_um3": {"400 to 700 nm": 2.4, "700 to 1350 nm": 25}, "mean_interband_ε2_from_800_to_2500_nm": 0.0}, "ground_state": {"method": "r²SCAN+rVV10", "program": "dft", "energy_above_hull_meV_per_atom": 119, "magnetic_order": "none"}, "notes_on_the_results": {"notes": ["The free electrons' plasma energy is 2.27 eV (3.9 along a, 0.0 along b and 0.1 along c). The plasmon is given for light polarised along a, where the crystal conducts best. With the transitions between bands, the lowest plasmon lies at 2.52 eV, where that polarisation's ε₁ rises through zero and ε₂, with the free electrons' part, is 0.12. By axis, the lowest plasmons are: 2.52 eV along a, 6.55 eV along b and 4.44 eV along c.", "Up to 8 eV, the mean ε₂ of the transitions between bands has local peaks of 5.0 at 4.2 eV, 4.7 at 5.6 eV and 4.0 at 6.1 eV. For light polarised along a, the ε₂ of the transitions between bands first reaches 1 at 8.21 eV. It stays under 1 from the plasmon up to 8.21 eV, which is a clear window of 5.69 eV.", "At 633 nm, by axis, ε is −1.7 + 0.22i along a, 3.8 + 0.04i along b and 3.9 + 0.05i along c. Depending on the polarisation, it reflects 88% along a, 10% along b and 11% along c, a contrast of 78 points.", "Between 0.5 and 5 eV, a small sphere of it in water absorbs with its most prominent peak at 1.62 eV, where its cross-section for each volume is 154 μm² per μm³ and ε is −3.5 + 0.38i for the polarisation that absorbs most. The sphere's plasmon needs ε₁ near −3.5 and a small ε₂.", "From 0.3 eV, the lowest energy that is looked at, to 2.46 eV the crystal is hyperbolic: ε₁ is negative for one polarisation and positive for another, and in both larger in size than ε₂. The loss matters least at 1.40 eV, where ε is −5.5 + 0.57i along a, 3.6 + 0.01i along b and 3.8 + 0.00i along c. Its upper end is set by the negative ε₁, and just beyond it ε is −0.10 + 0.12i along a. The next widest such range is from 6.26 to 6.54 eV.", "Its free electrons move almost only along one direction. Such a metal often opens a gap by a Peierls distortion, which needs a larger cell or less symmetry than the relaxation allows.", "The remaining notes are on the crystal's structure and ground state.", "In our runs, under 1% of the halogen-rich crystals that began from a measured structure were metals without moments. So the real crystal may distort, split its valences or take moments, and have a gap, though HSE06 seldom opened one in such a metal's own structure."]}, "run_times": {"this_property": ["r²SCAN+rVV10 single point with independent-particle optics (16 atoms, 108 k-points, 221 bands, k·p interpolation between the k-points): 88 s on 16 vCPUs (Intel Xeon)."]}}